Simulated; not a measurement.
{"title": "Co-reactant's ligand exchange, on α-cristobalite SiO₂(101) with 4.9 single silanols per nm²: first Ti(OEt)₄ monomer binds at O–H and loses OEt as EtOH; and in this step H₂O replaces the grafted group's OEt with OH, releasing EtOH", "sort": "co-reactant's ligand exchange", "process": "Steps of this sort occur in a co-reactant's half-cycle of atomic layer deposition. These molecules and this surface are one of many combinations that were calculated for comparison, and need not be a working process.", "equation": "O–Ti(OEt)₃* + H₂O → O–Ti(OH)(OEt)₂* + EtOH", "notation": "A star marks what is bound to the surface. The atoms before a grafted atom count the surface's hydrogens that its ligands have taken, and it may be bonded to more. OEt is ethoxo.", "surface": "α-cristobalite SiO₂(101) with 4.9 single silanols per nm², carrying the product of O–H* + Ti(OEt)₄ → O–Ti(OEt)₃* + EtOH. Its Ti atom is bonded to one O of the face's own", "molecules": ["Ti(OEt)₄, tetraethoxotitanium", "H₂O, water", "EtOH, ethanol"], "series": [{"series": "on several surfaces: first Ti(OEt)₄ monomer binds at X–H and loses OEt as EtOH; and in this step H₂O replaces the grafted group's OEt with OH, releasing EtOH", "what_changes": "the surface", "here": "α-cristobalite SiO₂(101) with 4.9 single silanols per nm²"}, {"series": "on α-cristobalite SiO₂(101) with 4.9 single silanols per nm²: first M(OEt)₄ binds at O–H and loses OEt as EtOH; and in this step H₂O replaces the grafted group's OEt with OH, releasing EtOH", "what_changes": "the central atom M", "here": "Ti"}, {"series": "on α-cristobalite SiO₂(101) with 4.9 single silanols per nm²: first TiL₄ binds at O–H and loses L as HL; and in this step H₂O replaces the grafted group's L with OH, releasing HL", "what_changes": "the ligand L", "here": "OEt"}, {"series": "on α-cristobalite SiO₂(101) with 4.9 single silanols per nm²: first Ti(OEt)₄ monomer binds at O–H and loses OEt as EtOH; and in this step HY replaces the grafted group's OEt with Y, releasing EtOH", "what_changes": "the molecule HY", "here": "H₂O"}, {"series": "on α-cristobalite SiO₂(101) with 4.9 single silanols per nm²: first Ti(OEt)₄ monomer binds at O–H and loses OEt as EtOH; and in this step H₂O replaces the grafted group's OEt with OH, releasing EtOH, with or without a helper, whose own adsorption counts in energies from the gas", "what_changes": "the helping molecule", "here": "none"}], "method": {"slab": "The slab was cut from the bulk crystal, with two sheets of tetrahedra. Its lowest layers are held at the bulk's places, and their cut bonds are capped with H. Its top was annealed with the learned potential PET-MAD-S 1.6, and r²SCAN+rVV10 then chose among several forms. The cell has r²SCAN+rVV10's own lattice constants. For this record DFT relaxed all but the 40 held atoms of the slab's 136 (TiSi₃₂C₆H₃₀O₆₇), in a periodic cell of 12.86 by 12.86 Å at 99° (1.63 nm²) that is 25 Å high. Any DFT that went into making the slab beforehand, as for its lattice constants, was done in our DFT code, another plane-wave PAW code.", "dft": "Plane-wave PAW DFT in VASP 6.6.1, with a cutoff of 500 eV, the Γ point alone, Gaussian smearing of 0.01 eV and a dipole correction. Each gas is one molecule in a box, at the same cutoff. The PAW datasets are VASP's C_GW_new, H_GW, O_GW_new, Si and Ti_sv_GW, whose projectors are applied in real space on slabs. Structures were converged on r²SCAN+rVV10's own forces, to 0.03 eV/Å unless a doubt says otherwise, by our optimiser, in which a learned potential only chooses the next point. Each energy is then a single point from a fresh start, with its total moment held at a whole number. Where a closed shell on a slab had orbitals that polarise easily, or a narrow gap, a start with opposed moments was tried too, and a triplet if that won, if the gap was narrow or, in r²SCAN+rVV10, if one atom had filled and empty levels close together. A molecule with a small gap was tried at other total moments. Other methods began from r²SCAN+rVV10's moments, and on a slab kept an open shell's total. The lowest state is given, and that search can miss a lower one. The values in HSE06-D3(BJ), rev-vdW-DF2 and RPBE are such single points on r²SCAN+rVV10's structures, and not those methods' own minima or saddles. RPBE has no dispersion term, so can put a state that dispersion binds, as it does a large adsorbed molecule, far too high. The values on a finer k-mesh are single points on the same structures. Short launches in RPBE start each run, seed its spins, and print the charges of r²SCAN+rVV10's orbitals, which they then hold still. Their energies and forces, of which VASP can warn, aren't used.", "search": "Paths were searched with the potential PET-MAD (PET-MAD-S 1.6, learned from r²SCAN without spin), with D3(BJ) added. From 8 choices of reacting atoms it relaxed 274 poses with the bonds half made, tried to climb from 36 of them to saddles, and drove the bonds from 20 other starts, and found 50 paths, repeats included. The choices were of these sorts: at the grafted Ti, with the molecule's hydrogen going straight to the OEt; at the grafted Ti, with the molecule's proton passed on by an OH bonded to one Si. A second learned potential made 181 further searches for saddles and relaxed 200 poses of the adsorbed gas. 9 of the lowest paths were then tried in DFT. The record gives one that runs downhill from the gas if there is one, and otherwise the lowest, preferring those without side reactions. Each saddle has a negative curvature in DFT, and was followed down on both sides. A lower path, or another reaction altogether, may exist. Any barrier between the gas and the path's start wasn't searched for in DFT.", "clusters": "A value “on a cluster” is the slab's in HSE06-D3(BJ), plus the named method's less HSE06-D3(BJ)'s on C2H14O6SiTi, which is cut from each structure around the reacting atoms, with H on its 6 cut bonds. A gas is its own cluster. Those runs are PySCF's, all-electron and scalar-relativistic (X2C), with density fitting and no counterpoise correction. The functionals are in x2c-TZVPPall with added diffuse functions, and the VV10 and rVV10 terms are evaluated on densities that were converged without them. CCSD(T) is on restricted Hartree–Fock orbitals in x2c-TZVPPall, with a frozen core, and without the empty natural orbitals that MP2 and HSE06 hardly fill. MP2 adds those orbitals and the step to x2c-QZVPPall with diffuse functions, without extrapolating. Whatever the cluster leaves out, such as most of a molecule's binding by dispersion, stays the hybrid's. As a test of the cut, the change from r²SCAN+rVV10 to HSE06-D3(BJ) in the barrier differs by 0.03 eV between cluster and slab, or 12% of that value. In six other cases, ωB97M-V's values on a cluster lay a mean 0.07 eV (6%) from its values on the whole slab in our DFT code, mostly binding more, and 0.19 eV (25%) for one adsorption.", "zero_point_terms": "They are harmonic, from the vibrations of 18 atoms at and around the reacting bonds, with all the others held. Each is for r²SCAN+rVV10's own states, and needn't suit a method whose value is between others. DFT's are from central differences of 0.03 Å, which soften the turning of an X–H, so that a free H₂'s or HF's reads up to about 200i cm⁻¹. "}, "known_errors": ["This sort of step missed our check against measurements. Against 4 measured apparent activation energies, of silanes with silica's OH and of water with Al–CH₃, with zero-point terms added, r²SCAN+rVV10 was off by 0.27 eV on average (31% of their mean size), and too low in 2. On the same structures the error was 0.26 eV (30%) in HSE06-D3(BJ), 0.28 eV (33%) in rev-vdW-DF2, 0.48 eV (56%) in RPBE. Of 5 differences over 0.3 eV between those cases, r²SCAN+rVV10 had the right sign in 3, and was off by 0.45 eV (55%) on average. One reference was measured in supercritical CO₂, and one is our slope through two measured rates. No barrier of a metal precursor, or on a nitride, was checked. As a rough test of energies, one molecule's ligand exchanges in r²SCAN+rVV10 released this share of a whole cycle's measured heat, which includes the film's condensation: 72% for Al₂O₃. These checks, and any counts of repeated searches, are from calculations in our DFT code, another code. On our DFT code's structures for 81 cases, VASP's barriers and energies differed from that code's by a mean 0.016 eV in r²SCAN+rVV10 (1.4% of their mean size), by 0.009 eV or less in HSE06-D3(BJ) and RPBE (under 1%), and by 0.031 eV in rev-vdW-DF2 (3%). In the 38 quickest of 64 cases that were repeated whole, r²SCAN+rVV10's values differed by a median 0.013 eV (1%). But three of those searches ended with another path or site, and had values up to fourfold, or 1.5 eV, apart.", "In 97 random steps of this kind, searched with one potential, a second search with twice the tries found a path more than 0.1 eV lower, or one with no barrier, in 16, where barriers averaged 0.9 eV. Three slower ones hadn't ended, and neither search can find a mechanism that wasn't among its routes.", "In our DFT code, a finer k-mesh moved barriers and reaction energies by under 0.01 eV on average (under 1%), and by 0.17 eV at most.", "Energies are electronic ones, extrapolated to no smearing, with no zero-point, thermal or entropy terms and no spin–orbit coupling. They hold for this slab and coverage, and the slab's size wasn't varied for this case."], "reacting_bonds": {"site_and_mechanism": "at the grafted Ti, with the molecule's proton passed on by an OH bonded to one Si", "bonds_to_form": ["Ti112–O137", "H138–O104", "H108–O123"], "bonds_to_break": ["O137–H138", "O104–H108"], "bonds_free_to_break_or_stay": ["Ti112–O123"]}, "outcome": "One saddle was found on the path. The path's largest rise is from the adsorbed complex to the products apart.", "values": [{"quantity": "barrier", "definition": "The energy of the saddle less that of the adsorbed complex. The path itself starts 0.22 eV above the latter, and no barrier between those two was calculated.", "eV": {"r²SCAN+rVV10": 0.28, "CCSD(T) on a cluster": 0.44, "HSE06-D3(BJ)": 0.41, "rev-vdW-DF2": 0.31, "RPBE": 0.51, "ωB97M-V on a cluster": 0.45, "r²SCAN+rVV10 on a finer k-mesh": 0.28}, "agreement": "The slab's 3 methods with dispersion span 0.13 eV, or 46% of r²SCAN+rVV10's value.", "zero_point_term_to_add_eV": {"r²SCAN+rVV10": -0.1}}, {"quantity": "saddle's energy from the gas", "definition": "The energy of the saddle less that of the reactants apart. It's negative where the saddle lies below the gas's level.", "eV": {"r²SCAN+rVV10": -0.46, "CCSD(T) on a cluster": -0.24, "HSE06-D3(BJ)": -0.27, "rev-vdW-DF2": -0.36, "RPBE": 0.22, "ωB97M-V on a cluster": -0.22, "r²SCAN+rVV10 on a finer k-mesh": -0.46}, "agreement": "The slab's 3 methods with dispersion agree on the sign, and span 0.19 eV, or 41% of r²SCAN+rVV10's value. RPBE, without dispersion, has the opposite sign to r²SCAN+rVV10.", "zero_point_term_to_add_eV": {"r²SCAN+rVV10": 0.03}}, {"quantity": "reverse barrier", "definition": "The energy of the saddle less that of the path's end.", "eV": {"r²SCAN+rVV10": 0.23, "CCSD(T) on a cluster": 0.35, "HSE06-D3(BJ)": 0.27, "rev-vdW-DF2": 0.2, "RPBE": 0.3, "ωB97M-V on a cluster": 0.37, "r²SCAN+rVV10 on a finer k-mesh": 0.23}, "agreement": "The slab's 3 methods with dispersion span 0.07 eV, or 30% of r²SCAN+rVV10's value.", "zero_point_term_to_add_eV": {"r²SCAN+rVV10": -0.1}}, {"quantity": "largest rise", "definition": "Each method's own largest rise from one state to a later one, between the reactants and the products, among the states that it calculated. In r²SCAN+rVV10 it's from the adsorbed complex to the products apart.", "eV": {"r²SCAN+rVV10": 1.05, "CCSD(T) on a cluster": 1.06, "HSE06-D3(BJ)": 0.99, "rev-vdW-DF2": 0.98, "RPBE": 0.51, "ωB97M-V on a cluster": 1.0, "r²SCAN+rVV10 on a finer k-mesh": 1.05}, "agreement": "The slab's 3 methods with dispersion span 0.07 eV, or 7% of r²SCAN+rVV10's value.", "zero_point_term_to_add_eV": {"r²SCAN+rVV10": -0.07}}, {"quantity": "adsorption energy", "definition": "The energy of the adsorbed complex less that of the reactants apart. It's negative where the gas binds, before it reacts. Only places near the reacting sites were searched.", "eV": {"r²SCAN+rVV10": -0.73, "CCSD(T) on a cluster": -0.67, "HSE06-D3(BJ)": -0.68, "rev-vdW-DF2": -0.67, "RPBE": -0.28, "ωB97M-V on a cluster": -0.68, "r²SCAN+rVV10 on a finer k-mesh": -0.73}, "agreement": "The slab's 3 methods with dispersion agree on the sign, and span 0.06 eV, or 8% of r²SCAN+rVV10's value. RPBE, without dispersion, has the same sign as r²SCAN+rVV10.", "zero_point_term_to_add_eV": {"r²SCAN+rVV10": 0.13}}, {"quantity": "reaction energy", "definition": "The energy of the products apart less that of the reactants apart. It's negative where the step releases energy. The surface after was relaxed from this path's end, and may not be in its lowest form.", "eV": {"r²SCAN+rVV10": 0.32, "CCSD(T) on a cluster": 0.39, "HSE06-D3(BJ)": 0.31, "rev-vdW-DF2": 0.31, "RPBE": -0.09, "ωB97M-V on a cluster": 0.32, "r²SCAN+rVV10 on a finer k-mesh": 0.32}, "agreement": "The slab's 3 methods with dispersion agree on the sign, and span 0.01 eV, or 3% of r²SCAN+rVV10's value. RPBE, without dispersion, has the opposite sign to r²SCAN+rVV10.", "zero_point_term_to_add_eV": {"r²SCAN+rVV10": 0.06}}, {"quantity": "reaction energy to the lowest product found", "definition": "The same equation's energy, to the lowest product of a separate search over sites and conformers, which a learned potential proposed and DFT relaxed. No path to that product was calculated. This case's series take this value. Its route or site, before it relaxed: at the grafted Ti, with the molecule's proton passed on by an OH bonded to one Si. In it O105 is bonded to H138 and Si82; Ti112 is bonded to O115, O131, O98 and O137; O137 is bonded to H139 and Ti112; H138 is bonded to O105.", "eV": {"r²SCAN+rVV10": 0.2, "HSE06-D3(BJ)": 0.21, "rev-vdW-DF2": 0.2, "RPBE": -0.14, "r²SCAN+rVV10 on a finer k-mesh": 0.2}, "agreement": "The slab's 3 methods with dispersion agree on the sign, and span 0.01 eV, or 5% of r²SCAN+rVV10's value. RPBE, without dispersion, has the opposite sign to r²SCAN+rVV10."}, {"quantity": "reaction energy before anything leaves", "definition": "The energy of the path's end less that of the reactants apart.", "eV": {"r²SCAN+rVV10": -0.69, "CCSD(T) on a cluster": -0.59, "HSE06-D3(BJ)": -0.54, "rev-vdW-DF2": -0.57, "RPBE": -0.08, "ωB97M-V on a cluster": -0.59, "r²SCAN+rVV10 on a finer k-mesh": -0.69}, "agreement": "The slab's 3 methods with dispersion agree on the sign, and span 0.15 eV, or 22% of r²SCAN+rVV10's value. RPBE, without dispersion, has the same sign as r²SCAN+rVV10.", "zero_point_term_to_add_eV": {"r²SCAN+rVV10": 0.13}}, {"quantity": "desorption energy of what leaves", "definition": "The energy of the products apart less that of the path's end. It includes the surface's relaxation afterwards, and no barrier to it was searched for.", "eV": {"r²SCAN+rVV10": 1.01, "CCSD(T) on a cluster": 0.97, "HSE06-D3(BJ)": 0.85, "rev-vdW-DF2": 0.88, "RPBE": -0.01, "ωB97M-V on a cluster": 0.91, "r²SCAN+rVV10 on a finer k-mesh": 1.01}, "agreement": "The slab's 3 methods with dispersion agree on the sign, and span 0.16 eV, or 16% of r²SCAN+rVV10's value.", "zero_point_term_to_add_eV": {"r²SCAN+rVV10": -0.07}}], "rate_constants": {"about": "log₁₀ of rates in s⁻¹ over one saddle at one site, by harmonic transition-state theory. Each takes its method's energies, and r²SCAN+rVV10's quantum vibrations of the atoms that the zero-point terms cover, with those under 50 cm⁻¹ raised to that. The spread is that of the methods with dispersion. It isn't the whole error, since tunnelling, other paths, anharmonic motion and the other atoms' entropy are left out. None is given where a barrier is too low for the theory, or from a molecule that the method binds by under 3kT. They haven't been checked against measurements, and aren't rates of growth or etching.", "tables": [{"of": "From the gas over the saddle. It's for a free site and an ideal gas at 1 Torr, and holds while adsorbed molecules mostly desorb again. None is given where they would mostly fill the site. The products lie above this saddle, so the whole step can be far slower.", "rates": [{"celsius": 100, "log10_per_second": {"r²SCAN+rVV10": null, "CCSD(T) on a cluster": 5.0, "HSE06-D3(BJ)": null, "rev-vdW-DF2": null, "RPBE": -1.2, "ωB97M-V on a cluster": 4.8}}, {"celsius": 200, "log10_per_second": {"r²SCAN+rVV10": null, "CCSD(T) on a cluster": 4.3, "HSE06-D3(BJ)": 4.6, "rev-vdW-DF2": null, "RPBE": -0.7, "ωB97M-V on a cluster": 4.1}}, {"celsius": 300, "log10_per_second": {"r²SCAN+rVV10": null, "CCSD(T) on a cluster": 3.8, "HSE06-D3(BJ)": 4.1, "rev-vdW-DF2": 4.9, "RPBE": -0.3, "ωB97M-V on a cluster": 3.6}}, {"celsius": 400, "log10_per_second": {"r²SCAN+rVV10": null, "CCSD(T) on a cluster": 3.4, "HSE06-D3(BJ)": 3.7, "rev-vdW-DF2": 4.4, "RPBE": 0.0, "ωB97M-V on a cluster": 3.3}}]}, {"of": "From the adsorbed complex over the saddle. The molecule can desorb instead, so this doesn't rank gases by how readily they react. The products lie above this saddle, so the whole step can be far slower.", "rates": [{"celsius": 100, "log10_per_second": {"r²SCAN+rVV10": 10.3, "CCSD(T) on a cluster": 8.2, "HSE06-D3(BJ)": 8.5, "rev-vdW-DF2": 9.8, "RPBE": 7.2, "ωB97M-V on a cluster": 7.9}, "spread_in_decades": 2.4}, {"celsius": 200, "log10_per_second": {"r²SCAN+rVV10": 10.8, "CCSD(T) on a cluster": 9.1, "HSE06-D3(BJ)": 9.3, "rev-vdW-DF2": 10.4, "RPBE": 8.3, "ωB97M-V on a cluster": 8.9}, "spread_in_decades": 1.9}, {"celsius": 300, "log10_per_second": {"r²SCAN+rVV10": 11.1, "CCSD(T) on a cluster": 9.7, "HSE06-D3(BJ)": 9.9, "rev-vdW-DF2": 10.8, "RPBE": 9.0, "ωB97M-V on a cluster": 9.5}, "spread_in_decades": 1.6}, {"celsius": 400, "log10_per_second": {"r²SCAN+rVV10": 11.3, "CCSD(T) on a cluster": 10.1, "HSE06-D3(BJ)": 10.3, "rev-vdW-DF2": 11.0, "RPBE": null, "ωB97M-V on a cluster": 9.9}, "spread_in_decades": 1.4}]}, {"of": "Backwards from the path's end over the saddle. The molecule can desorb instead, so this doesn't rank gases by how readily they react.", "rates": [{"celsius": 100, "log10_per_second": {"r²SCAN+rVV10": 10.6, "CCSD(T) on a cluster": 9.0, "HSE06-D3(BJ)": 10.1, "rev-vdW-DF2": 10.9, "RPBE": null, "ωB97M-V on a cluster": 8.8}, "spread_in_decades": 2.1}, {"celsius": 200, "log10_per_second": {"r²SCAN+rVV10": 10.9, "CCSD(T) on a cluster": 9.7, "HSE06-D3(BJ)": 10.6, "rev-vdW-DF2": 11.2, "RPBE": null, "ωB97M-V on a cluster": 9.5}, "spread_in_decades": 1.7}, {"celsius": 300, "log10_per_second": {"r²SCAN+rVV10": 11.2, "CCSD(T) on a cluster": 10.2, "HSE06-D3(BJ)": 10.9, "rev-vdW-DF2": 11.4, "RPBE": null, "ωB97M-V on a cluster": 10.0}, "spread_in_decades": 1.4}, {"celsius": 400, "log10_per_second": {"r²SCAN+rVV10": 11.4, "CCSD(T) on a cluster": 10.5, "HSE06-D3(BJ)": 11.1, "rev-vdW-DF2": 11.6, "RPBE": null, "ωB97M-V on a cluster": 10.4}, "spread_in_decades": 1.2}]}]}, "notes": ["HSE06-D3(BJ)'s exact exchange is on VASP's coarser grid (PRECFOCK = Fast). "], "states": {"about": "All of these are r²SCAN+rVV10's, unless a key names another method. An atom's number is its place in the cell, and a bonded neighbour is any atom within about 1.3 times the sum of the covalent radii, which at a saddle can be a mere contact. Energies count from the surface before the step, with any arriving gas far away. An imaginary wavenumber is from DFT's curvature along a direction that the optimiser's model gave, so its size is roughly a lower limit. Stiff vibrations are the harmonic ones above 1300 cm⁻¹, of the atoms around the reacting bonds alone. A slab's gap and edges are those of the whole thin slab at its k-points, surface states and underside included, so they aren't the material's own. Where a molecule has no bound empty level, its LUMO is a state of its box. The dipole is the whole cell's, and is positive where its positive end is on top. Bader's charges are from VASP's smooth valence density, in basins that critic2 found, and in tests lay up to 0.23 e from those of our DFT code (about 6% of Si's, and 10% of H's). ", "in_order": [{"state": "the surface before the step", "is": "a minimum", "lengths_Å": {"H108–O123": 3.19, "O104–H108": 0.97, "Ti112–O123": 1.83}, "bonded_neighbours_Å": {"O104": "H108 0.97, Si81 1.61", "H108": "O104 0.97", "Ti112": "O115 1.77, O131 1.80, O98 1.82, O123 1.83", "O123": "C122 1.43, Ti112 1.83"}, "bader_charges_e": {"O104": -1.51, "H108": 0.69, "Ti112": 2.25, "O123": -1.16}, "gap_eV": {"r²SCAN+rVV10": 4.54, "HSE06-D3(BJ)": 5.83}, "band_edges_from_the_vacuum_eV": {"r²SCAN+rVV10": {"highest_filled": -6.82, "lowest_empty": -2.28}, "HSE06-D3(BJ)": {"highest_filled": -7.62, "lowest_empty": -1.79}}, "dipole_e_Å": 0.5}, {"state": "the arriving gas", "is": "a molecule of H₂O", "lengths_Å": {"O137–H138": 0.96}, "stiff_vibrations_per_cm": [1629, 3778, 3882], "bonded_neighbours_Å": {"O137": "H138 0.96, H139 0.96", "H138": "O137 0.96"}, "bader_charges_e": {"O137": -1.25, "H138": 0.62}, "homo_lumo_gap_eV": {"r²SCAN+rVV10": 7.19, "HSE06-D3(BJ)": 7.95}}, {"state": "the adsorbed complex", "is": "a minimum off the path, the lowest that was found with the gas whole, which may lie at another site", "energy_eV": -0.73, "lengths_Å": {"O137–H138": 0.97, "O137–H101": 1.66, "H139–O106": 1.84}, "bonded_neighbours_Å": {"H101": "O97 0.99", "O106": "H110 0.97, Si83 1.64", "O137": "H138 0.97, H139 0.97", "H138": "O137 0.97", "H139": "O137 0.97"}, "bader_charges_e": {"H101": 0.74, "O106": -1.49, "O137": -1.32, "H138": 0.67, "H139": 0.66, "sum over the atoms from the gas": 0.01}, "gap_eV": {"r²SCAN+rVV10": 4.55, "HSE06-D3(BJ)": 5.84}, "dipole_e_Å": 0.44}, {"state": "the path's start", "is": "a minimum", "energy_eV": -0.52, "lengths_Å": {"Ti112–O137": 2.16, "H138–O104": 1.67, "H108–O123": 1.55, "O137–H138": 0.99, "O104–H108": 1.02, "Ti112–O123": 1.96}}, {"state": "the saddle", "is": "a saddle", "energy_eV": -0.46, "lengths_Å": {"Ti112–O137": 2.08, "H138–O104": 1.47, "H108–O123": 1.18, "O137–H138": 1.03, "O104–H108": 1.23, "Ti112–O123": 2.08}, "angles_deg": {"H138–O137–Ti112": 110, "O123–Ti112–O137": 80, "O137–H138–O104": 160, "H108–O104–H138": 81, "O104–H108–O123": 168, "Ti112–O123–H108": 107}, "imaginary_wavenumber_per_cm": 317, "bonded_neighbours_Å": {"O104": "H108 1.23, Si81 1.59", "H108": "O123 1.18, O104 1.23", "Ti112": "O131 1.77, O115 1.81, O98 1.83, O123 2.08, O137 2.08", "O123": "H108 1.18, C122 1.44, Ti112 2.08", "O137": "H139 0.97, H138 1.03, Ti112 2.08", "H138": "O137 1.03"}, "bader_charges_e": {"O104": -1.49, "H108": 0.64, "Ti112": 2.29, "O123": -1.21, "O137": -1.34, "H138": 0.7}, "gap_eV": {"r²SCAN+rVV10": 4.43, "HSE06-D3(BJ)": 5.71}, "dipole_e_Å": 0.44}, {"state": "the path's end", "is": "a minimum", "energy_eV": -0.69, "lengths_Å": {"Ti112–O137": 1.9, "H138–O104": 1.01, "H108–O123": 0.99, "O137–H138": 1.57, "O104–H108": 1.78, "Ti112–O123": 2.31}, "bonded_neighbours_Å": {"O104": "H138 1.01, Si81 1.61", "H108": "O123 0.99", "Ti112": "O131 1.76, O115 1.82, O98 1.85, O137 1.90, O123 2.31", "O123": "H108 0.99, C122 1.45, Ti112 2.31", "O137": "H139 0.97, Ti112 1.90", "H138": "O104 1.01"}, "bader_charges_e": {"O104": -1.52, "H108": 0.69, "Ti112": 2.28, "O123": -1.25, "O137": -1.28, "H138": 0.7}, "gap_eV": {"r²SCAN+rVV10": 4.49, "HSE06-D3(BJ)": 5.8}, "dipole_e_Å": 0.36}, {"state": "the surface after the step", "is": "a minimum", "lengths_Å": {"Ti112–O137": 1.83, "H138–O104": 0.98, "O137–H138": 1.66}, "stiff_vibrations_per_cm": [3303, 3536], "bonded_neighbours_Å": {"O104": "H138 0.98, Si81 1.59", "Ti112": "O131 1.75, O115 1.79, O137 1.83, O98 1.85", "O137": "H139 0.98, Ti112 1.83", "H138": "O104 0.98"}, "bader_charges_e": {"O104": -1.53, "Ti112": 2.26, "O137": -1.27, "H138": 0.71}, "gap_eV": {"r²SCAN+rVV10": 5.02, "HSE06-D3(BJ)": 6.32}, "band_edges_from_the_vacuum_eV": {"r²SCAN+rVV10": {"highest_filled": -7.22, "lowest_empty": -2.2}, "HSE06-D3(BJ)": {"highest_filled": -8.02, "lowest_empty": -1.7}}, "dipole_e_Å": 0.25}, {"state": "the leaving gas", "is": "a molecule of C₂H₆O", "lengths_Å": {"H108–O123": 0.96}, "bonded_neighbours_Å": {"H108": "O123 0.96", "O123": "H108 0.96, C122 1.43"}, "bader_charges_e": {"H108": 0.61, "O123": -1.18}, "homo_lumo_gap_eV": {"r²SCAN+rVV10": 6.29, "HSE06-D3(BJ)": 6.94}}]}, "structures": {"about": "Positions in Å of the reacting groups and the atoms that hold them, with the vacuum along +z. The slab is periodic in its plane, so two bonded atoms may be printed a cell apart. The minima and saddles are r²SCAN+rVV10's.", "the path's start": "Si81 5.09 12.33 12.82; O98 1.19 11.33 13.72; O104 4.86 11.79 14.33; H108 4.09 12.25 14.81; Ti112 1.55 11.09 15.50; O115 0.37 12.04 16.50; C121 3.94 14.59 16.34; C122 3.14 13.37 16.74; O123 2.80 12.59 15.59; H124 3.37 15.22 15.66; H125 4.87 14.30 15.84; H126 4.20 15.18 17.22; H127 3.72 12.75 17.44; H128 2.21 13.66 17.25; O131 0.84 9.48 15.85; O137 3.40 9.98 15.49; H138 4.13 10.45 15.02; H139 3.42 9.07 15.17", "the saddle": "Si81 5.09 12.32 12.85; O98 1.20 11.30 13.76; O104 4.84 11.81 14.34; H108 3.87 12.34 14.88; Ti112 1.69 10.92 15.48; O115 0.68 11.80 16.70; C121 4.04 14.61 16.22; C122 3.26 13.38 16.63; O123 2.88 12.62 15.47; H124 3.43 15.25 15.57; H125 4.95 14.34 15.69; H126 4.31 15.19 17.10; H127 3.87 12.75 17.29; H128 2.34 13.64 17.16; O131 0.98 9.31 15.71; O137 3.56 10.03 15.49; H138 4.24 10.62 14.98; H139 3.68 9.13 15.14", "the path's end": "Si81 5.10 12.31 12.81; O98 1.20 11.29 13.78; O104 4.99 11.83 14.34; H108 3.53 12.67 14.90; Ti112 1.66 10.77 15.50; O115 0.85 11.64 16.88; C121 3.94 14.75 16.27; C122 3.16 13.51 16.63; O123 2.71 12.83 15.43; H124 3.33 15.44 15.68; H125 4.83 14.50 15.70; H126 4.26 15.27 17.18; H127 3.76 12.81 17.22; H128 2.25 13.73 17.19; O131 0.87 9.21 15.64; O137 3.47 10.20 15.56; H138 4.48 11.05 14.72; H139 3.64 9.28 15.35"}, "run_times": ["search for the lowest product with the learned potential PET-MAD and D3(BJ), 2 runs (139 to 145 atoms): 568 to 812 s each on 16 vCPUs (AMD EPYC, Intel Xeon).", "first guesses at the step's saddles with the learned potential PET-MAD and D3(BJ), 2 runs (139 to 145 atoms): 631 to 795 s each on 16 vCPUs (AMD EPYC).", "relaxations with a learned potential, and not DFT, 3 runs (130 to 139 atoms): 42 to 70 s each on one shared H100.", "checks of the proposed structures with the learned potential PET-MAD and D3(BJ), 3 runs (139 to 145 atoms): 58 to 716 s each on 8 vCPUs (AMD EPYC, Intel Xeon).", "search for the step's paths with the learned potential PET-MAD and D3(BJ) (139 atoms): 6,532 s on 16 vCPUs (AMD EPYC).", "searches for saddles and their ends with a learned potential, and not DFT, 3 runs (139 atoms): 45 to 312 s each on one shared H100.", "single points of a molecule or a capped cluster in HSE06-D3(BJ), ωB97M-V, r²SCAN+rVV10, in a triple-zeta basis, in PySCF, 4 runs (3 to 21 atoms): 15 to 190 s each on 8 vCPUs (AMD EPYC, Intel Xeon).", "CCSD(T) of a molecule or a capped cluster in a triple-zeta basis, with MP2 in a quadruple-zeta one, in PySCF, 2 runs (15 to 21 atoms): 499 to 1,857 s each on 16 vCPUs (AMD EPYC, Intel Xeon).", "CCSD(T) of a molecule or a capped cluster in a triple-zeta basis, with MP2 in a quadruple-zeta one, in PySCF, 2 runs (3 to 9 atoms): 9 to 27 s each on 8 vCPUs (AMD EPYC, Intel Xeon).", "single points of a molecule or a capped cluster in HSE06-D3(BJ), ωB97M-V, r²SCAN+rVV10, in a triple-zeta basis, in PySCF, 3 runs (24 atoms): 177 to 199 s each on 16 vCPUs (AMD EPYC, Intel Xeon).", "CCSD(T) of a molecule or a capped cluster in a triple-zeta basis, with MP2 in a quadruple-zeta one, in PySCF, in which at least one calculation stopped for want of memory, 3 runs (24 atoms): 92 to 101 s each on 16 vCPUs (AMD EPYC, Intel Xeon).", "CCSD(T) of a molecule or a capped cluster in a triple-zeta basis, with MP2 in a quadruple-zeta one, in PySCF, 3 runs (24 atoms): 1,232 to 2,280 s each on 32 vCPUs (AMD EPYC, Intel Xeon)."]}